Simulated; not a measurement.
{"formula": "Rb2YNpSe4", "space_group": "P2/m", "property": "band gap", "method": {"name": "HSE06, without phonons or spin–orbit coupling", "program": "dft", "known_error": "We have no test on such magnets, and in our tests on four magnetic dioxides of actinides HSE06 missed the measured gap by 0.3 eV on average."}, "notes": ["Spin–orbit coupling, which is left out, splits a partly filled f shell, and may change this gap markedly.", "The remaining notes are on the crystal's structure and ground state.", "A partly filled 5f shell has several states in r²SCAN, and a calculation can end in one that is up to 0.1 eV per atom above the lowest, with another gap and another ranking of the magnetic orders.", "The ground state's moments on neptunium are the spins alone, without the orbital moments that spin–orbit coupling brings. The real moments on neptunium, and their order, may be quite different, or they may vanish.", "r²SCAN puts the filled 5f levels of neptunium too high and the empty ones too low, so the real gap may be much wider than r²SCAN's.", "r²SCAN+rVV10 can choose the wrong magnetic order, or give one to a crystal that really has none."], "caution": "Some of these results are doubtful; see the notes after them.", "values": {"band_gap_eV": 1.6, "gap_type": "direct", "valence_top_at": "Γ", "conduction_bottom_at": "Γ", "least_direct_gap_eV": 1.6, "band_gap_with_spin_orbit_eV": null}, "structure": {"cell": {"a": 7.388, "b": 4.264, "c": 8.277, "beta": 107.35}, "sites": [["Rb", "1a", 0, 0, 0], ["Rb", "1e", 0.5, 0.5, 0], ["Y", "1f", 0, 0.5, 0.5], ["Np", "1g", 0.5, 0, 0.5], ["Se", "2m", 0.2272, 0, 0.6989], ["Se", "2n", 0.2605, 0.5, 0.2992]], "relaxed_in": "r²SCAN+rVV10", "starting_structure": "a calculated one from the Alexandria database"}, "ground_state": {"method": "r²SCAN+rVV10", "program": "dft", "energy_above_hull_meV_per_atom": 3, "band_gap_eV": 0.73, "band_gap_with_spin_orbit_eV": 0.51, "magnetic_order": "ferromagnetic", "kind_of_order_is_decided_in_this_method": false}, "notes_on_the_results": {"notes": ["Both edges belong to the majority spin.", "HSE06's state is the lower of two that were found with the d or f orbitals filled differently, by 11 meV per atom.", "HSE06 with spin–orbit coupling isn't set up here for magnets. The change that the coupling makes in r²SCAN+rVV10 would leave a gap of 1.38 eV, but what it does to this partly filled shell there needn't hold in HSE06.", "The remaining notes are on the crystal's structure and ground state.", "The magnetic order is undecided, since the lowest states are too close to rank with confidence.", "The gap depends on the order: in r²SCAN+rVV10 and on the same k-points, another state, with opposed spins and no net moment, has a gap that is 0.36 eV wider.", "A run with spin–orbit coupling can settle in several states, so it was started both afresh and from the saved density of a run without the coupling. The start from the density gives the values with the coupling, since it ended 173 meV per Np atom below the fresh start, which had a gap of 0.16 eV. These starts can't rule out a still lower state. Each run that read the density was on the DFT code, and its time includes a repeat of the run that saved it."]}, "run_times": {"this_property": ["HSE06 single point with band energies, 2 runs (8 atoms, 45 k-points, bands at 9 k-points, spin-polarised): 4.5 to 7.1 min each on 16 vCPUs.", "PBEsol+U single point, 3 runs (8 atoms, 12 k-points, spin-polarised): 11 to 58 s each on 4 vCPUs (Intel Xeon), summing to 1.7 min.", "PBEsol+U search for the lowest filling of the orbitals (8 atoms, 12 k-points, spin-polarised, light settings): 60 s on 4 vCPUs (Intel Xeon).", "Together these used 3.3 vCPU-hours."]}}